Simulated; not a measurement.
{"formula": "CsYZnSe3", "space_group": "Cmcm", "property": "relaxed structure and ground state", "method": {"name": "LDA", "program": "dft", "in_general": "The crystal is relaxed with density functional theory in a plane-wave PAW code, using LDA, the local density approximation, with spin. DFT starts from a learned potential's guess (PET-MAD or PET-OMat) where that lies near the starting structure, and from the starting structure too where the guess goes far. A few collinear magnetic orders are tried wherever a moment survives, and the relaxation keeps the starting symmetry unless such an order lowers it. All this is at 0 K, for perfectly ordered crystals, without zero-point energy, spin–orbit coupling, a Hubbard U or long-range dispersion forces.", "caveats": ["Its PAW files were made for PBE, and in tests two programs' LDA formation energies typically differed by 0.01 eV per atom, and by 0.02 in oxides."]}, "values": {"volume_Å3_per_atom": 27.8, "density_g_per_cm3": 5.22, "formation_energy_eV_per_atom": -1.447, "band_gap_eV": 1.91, "least_direct_gap_eV": 1.98, "magnetic_order": "none"}, "structure": {"cell": {"a": 4.047, "b": 15.435, "c": 10.682}, "sites": [["Cs", "4c", 0, 0.2576, 0.25], ["Y", "4a", 0, 0, 0], ["Zn", "4c", 0, 0.5389, 0.25], ["Se", "4c", 0, 0.9429, 0.25], ["Se", "8f", 0, 0.3793, 0.5589]], "relaxed_in": "LDA", "starting_structure": "a measured one from the Crystallography Open Database", "before_relaxation": {"space_group": "Cmcm", "cell": {"a": 4.141, "b": 15.814, "c": 10.928}, "sites": [["Cs", "4c", 0, 0.259, 0.25], ["Y", "4a", 0, 0, 0], ["Zn", "4c", 0, 0.5406, 0.25], ["Se", "4c", 0, 0.9456, 0.25], ["Se", "8f", 0, 0.3813, 0.5578]]}}, "measured": ["Measured at 153 K: a = 4.141 Å, b = 15.814 Å and c = 10.928 Å (Mitchell et al., Inorganic Chemistry, 2002; COD 4317677). The relaxed volume is 6.8% smaller. In the measured cell, the relaxed fractional coordinates put every atom within 0.05 Å of its measured place."], "notes_on_the_results": {"notes": ["Relaxed CsYZnSe₃: space group Cmcm, 12 atoms in the primitive cell, 27.80 Å³ per atom, 5.22 g/cm³", "Neighbours: Cs has 8 Se (2 at 3.50, 4 at 3.57 and 2 at 3.80 Å). Y has 6 Se (2 at 2.81 and 4 at 2.82 Å) [YSe₆ octahedron]. Zn has 4 Se (2 at 2.40 and 2 at 2.51 Å) [ZnSe₄ tetrahedron, angles 108 to 116°]. Se1 has 2 Zn at 2.51 Å (108° apart), 2 Y at 2.81 Å and 2 Cs at 3.50 Å. Se2 has 1 Zn at 2.40 Å, 2 Y at 2.82 Å and 3 Cs (2 at 3.57 and 1 at 3.80 Å). The shortest Y–Zn distance is 3.40 Å and Cs–Zn 3.94 Å.", "Formation energy: −1.447 eV per atom, from bcc Cs (space group Im-3m), hcp Y (space group P6_3/mmc), hcp Zn (space group P6_3/mmc) and trigonal Se (space group P3_121).", "Magnetism: no moments survive from a start with parallel spins.", "Band gap (LDA): 1.91 eV, indirect, from Γ to the zone-boundary point k = (0, 1, 0). The least direct gap is 1.98 eV, at Γ. Here k is in the reciprocal axes of the conventional cell."]}, "run_times": {"this_calculation": ["LDA single point, 2 runs (12 atoms): 10 s (120 k-points) and 40 s (48 k-points, spin-polarised) on 4 vCPUs (Intel Xeon).", "LDA relaxation (12 atoms, 48 k-points, 6 steps): 17 s on 4 vCPUs (Intel Xeon).", "LDA single point with band energies, 2 runs (12 atoms, 48 k-points): 7 s (bands at 8 k-points) and 20 s (bands at 52 k-points) on 4 vCPUs.", "Together these used 6.3 vCPU-minutes."]}}